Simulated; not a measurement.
{"formula": "BiGaSeO6", "space_group": "P-31c", "property": "band gap under pressure", "method": {"name": "r²SCAN, from cells of slightly less and more volume with the shape and atoms relaxed, at 0 K", "program": "dft", "known_error": "In our tests of r²SCAN on nine mostly stiff crystals without moments, the gap's dE/d ln V was on average 1.0 eV from the measured one and its dE/dP 7 meV per GPa, though a soft crystal's error per GPa can be many times that."}, "notes": ["The slopes leave out spin–orbit coupling, which can change them.", "The remaining notes are on the crystal's structure and ground state.", "With spin–orbit coupling a gap in r²SCAN is usually too narrow, so it needn't be nearer the real one than the gap without."], "caution": "Some of these results are doubtful; see the notes after them.", "values": {"gap_slope_with_pressure_meV_per_GPa": 12.2, "gap_slope_with_log_volume_eV": -1.89, "least_direct_gap_slope_with_log_volume_eV": -0.54, "hydrostatic_bulk_modulus_GPa": 155}, "structure": {"cell": {"a": 5.015, "c": 9.937}, "sites": [["Bi", "2b", 0, 0, 0], ["Ga", "2c", "1/3", "2/3", 0.25], ["Se", "2d", "2/3", "1/3", 0.25], ["O", "12i", 0.0238, 0.3875, 0.6459]], "relaxed_in": "r²SCAN", "starting_structure": "a calculated one from the Alexandria database"}, "ground_state": {"method": "r²SCAN", "program": "dft", "energy_above_hull_meV_per_atom": 58, "band_gap_eV": 2.24, "band_gap_with_spin_orbit_eV": 1.94, "magnetic_order": "none"}, "notes_on_the_results": {"notes": ["With 2% less and more volume (steps of 0.02 in ln V), and the shape and atoms relaxed, the pressure changes by +3.24 and −2.97 GPa, which is a bulk modulus of 155 GPa. Each 1% of volume changes a by 0.24% and c by 0.51%.", "The r²SCAN gap changes by +35 meV when squeezed and by −40 meV when stretched, so dE/d ln V is −1.89 eV and dE/dP is 12.2 meV per GPa.", "The least direct gap changes by +8 meV when squeezed and by −13 meV when stretched, so its dE/d ln V is −0.54 eV and its dE/dP is 3.5 meV per GPa. The two sides differ, so that slope is rough.", "A slope of under 1 eV in the volume is within the method's error, so even its sign is unsure.", "The remaining notes are on the crystal's structure and ground state.", "Without spin–orbit coupling, a wide gap in r²SCAN of an oxide of Bi is typically within about 10% of the measured edge of absorption."]}, "run_times": {"this_property": ["r²SCAN relaxation in a fixed cell, 5 runs (18 atoms, 256 k-points): from 6 s (2 steps) to 10 s (4 steps) on 16 vCPUs (AMD EPYC), summing to 39 s.", "r²SCAN single point with band energies, 3 runs (18 atoms, 48 k-points, bands at 31 k-points): 20 s each on 4 vCPUs (Intel Xeon), summing to 60 s.", "Together these used 14 vCPU-minutes."]}}